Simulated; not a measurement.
{"formula": "Ag2BiSbSe4", "space_group": "Imma", "property": "point defect", "of": {"defect": "Sb vacancy"}, "method": {"name": "HSE06 supercell at one k-point, with the atoms held where r²SCAN left them after a search in PBEsol, and corrected for its size", "program": "VASP 6.6.1, with our DFT code for the band gap and the permittivities, and pydefect 0.10.1 for the correction"}, "notes": ["Charges from +1 to −3 were calculated, in a supercell of 64 atoms whose images lie 11.6 Å apart. There, at one mean-value k-point, away from Γ, VASP relaxed 23 defect structures with PBEsol, and then, with r²SCAN, the best at each charge that the defect held. A relaxation stops, often at its first step in the second functional, once it is predicted to gain under 4 meV more in the first or 8 meV in the second, and that gain is counted. One that runs out of steps may have up to 50 meV left. The size correction (after Kumagai and Oba) uses a static permittivity of 80 to over 200 by axis.", "At a charge of −1 or above, the vacancy's holes can bond the anions around it in many ways. So further starting structures brought those anions together, or moved one towards the empty site. The most promising new structures, if any, were also relaxed in r²SCAN, and count where it finds them clearly lower. A still lower one isn't ruled out.", "A shallow level's depth isn't the hybrid's own, since the model takes its mass and permittivity from the study in r²SCAN.", "The remaining notes are on the crystal's structure and ground state.", "r²SCAN puts Cu's and Ag's filled d levels too high, so such a compound's gap is typically 0.6 to 1.1 eV too narrow, and can close."], "caution": "Some of these results are doubtful; see the notes after them.", "structure": {"cell": {"a": 8.181, "b": 8.224, "c": 11.604}, "sites": [["Ag", "4a", 0, 0, 0], ["Ag", "4c", 0.25, 0.25, 0.25], ["Bi", "4b", 0, 0, 0.5], ["Sb", "4d", 0.25, 0.25, 0.75], ["Se", "8h", 0, 0.0015, 0.246], ["Se", "8i", 0.2419, 0.25, 0.0007]], "relaxed_in": "r²SCAN", "starting_structure": "a calculated one from the Alexandria database"}, "values": {"host_band_gap_eV": 0.66, "stable_charges": [0, -1, -2, -3], "transition_levels": [{"charges": "0/-1", "above_valence_band_eV": 0.0, "below_conduction_band_eV": 0.66, "kind": "shallow acceptor"}, {"charges": "-1/-2", "above_valence_band_eV": 0.0, "below_conduction_band_eV": 0.66, "kind": "shallow acceptor"}, {"charges": "-2/-3", "above_valence_band_eV": 0.0, "below_conduction_band_eV": 0.66, "kind": "shallow acceptor"}]}, "ground_state": {"method": "r²SCAN", "program": "our DFT code", "energy_above_hull_meV_per_atom": 18, "magnetic_order": "none"}, "notes_on_the_results": {"notes": ["VASP then ran HSE06 on two of the defect's structures and on the perfect cell, with the atoms held. Those are the states that were stable in r²SCAN or might become so, and the hybrid hasn't tested any other charge. The valence-band top is the perfect cell's highest level, moved by r²SCAN's step from its k-point to the true top, and the gap of 0.7 eV is HSE06's by our DFT code. These values leave out spin–orbit coupling, which narrows the ground state's gap by 0.08 eV.", "As the Fermi level rises through the gap, the defect's charge goes from 0 to −1, then −2, then −3. (0/−1) is shallow: no deeper state of its hole was found, and a hydrogen-like model with a calculated band mass of 0.31 free-electron masses binds it by under 0.01 eV. (−1/−2) is shallow: no deeper state of its hole was found, and a hydrogen-like model with a calculated band mass of 0.31 free-electron masses binds it by under 0.01 eV. (−2/−3) is shallow: no deeper state of its hole was found, and a hydrogen-like model with a calculated band mass of 0.31 free-electron masses binds it by under 0.01 eV. No positive state was found to be stable in the gap.", "Counting from the valence-band top, the study from r²SCAN's energies, in the same gap, has (0/−1) shallow, under 0.01 eV from the valence-band top by a hydrogen-like model; (−1/−2) shallow, under 0.01 eV from the valence-band top by a hydrogen-like model; (−2/−3) shallow, under 0.01 eV from the valence-band top by a hydrogen-like model.", "At a charge of −3, its 6 nearest Se (at first 2.91 Å away) move about 0.2 Å outwards.", "In HSE06 some of the charge is in a band at a charge of −2, so that state is left out.", "These further numbers aren't settled. A state at a charge of −2 isn't counted, since some of the charge is in a band. If it is counted, then by HSE06's own states, at −2 and −3, (−2/−3) lies 0.22 eV inside the valence band. The energy of so spread a hole depends on the cell. At its one k-point, the perfect crystal's highest filled level lies 0.34 eV below the valence-band top, and the hole gains up to 0.08 eV by exchange with itself."], "on_the_method": {"known_error": "This sort of defect wasn't checked systematically, but donors' levels deeper than 0.1 eV were 0.3 eV from measured ones on average, and anion vacancies' 0.5 eV."}}, "run_times": {"this_property": ["Our DFT code, HSE06 single point with band energies (16 atoms, 48 k-points, bands at 9 k-points): 6.2 min on 16 vCPUs (Intel Xeon).", "Our DFT code, HSE06 single point (16 atoms, 48 k-points): 3.6 min on 16 vCPUs (Intel Xeon).", "Our DFT code, r²SCAN single point with band energies (16 atoms, 48 k-points, bands at 4 k-points): 32 s on 4 vCPUs (Intel Xeon).", "Our DFT code, r²SCAN DFPT Γ-point phonons, permittivity and Born charges with their ground state (16 atoms, 72 k-points, 7×7×7 k-mesh for the density and further k-points of its own for the field's response): 9.0 min on 16 vCPUs (Intel Xeon).", "Our DFT code, r²SCAN DFPT Γ-point phonons with their ground state (16 atoms, 6×6×6 k-mesh): 6.0 min on 16 vCPUs (Intel Xeon).", "pydefect, finite-size charge corrections, 27 runs: 2 to 3 s each on 4 vCPUs, summing to 69 s.", "Its runs, timed or not, include those on the perfect crystal, and the semilocal search for the defect's structures."]}}